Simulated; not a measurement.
{"formula": "C12H8O2S", "space_group": "P2_1", "property": "electric field gradients and quadrupole couplings", "method": {"name": "r²SCAN+rVV10", "program": "dft", "known_error": "In our tests on 74 crystals, 83 quadrupole couplings of various elements lay typically 10% from the measured ones, and within 25% four times in five, though small ones can be far off."}, "notes": ["The gradients are for atoms at rest. Vzz is the tensor's principal value of largest size. A coupling is the size of eQVzz/h, for the isotope's tabulated quadrupole moment Q (Stone, IAEA, INDC(NDS)-0833, 2021). A site's number counts its element's sites in the structure's order.", "Our tests had no ²H. Where water or a CH₃, NH₃ or NH₄ group turns, a measured coupling is an average, and can be far smaller.", "The remaining notes are on the crystal's structure and ground state.", "In a crystal of molecules, the gap in r²SCAN+rVV10 was typically 35 to 45% narrower than by G₀W₀ in our tests."], "caution": "Some of these results are doubtful; see the notes after them.", "values": {"sites": {"C1": {"Vzz_1e21_V_per_m2": 3.06, "asymmetry": 0.43}, "C2": {"Vzz_1e21_V_per_m2": 2.21, "asymmetry": 0.21}, "C3": {"Vzz_1e21_V_per_m2": 3.32, "asymmetry": 0.06}, "C4": {"Vzz_1e21_V_per_m2": 4.51, "asymmetry": 0.24}, "C5": {"Vzz_1e21_V_per_m2": 3.09, "asymmetry": 0.06}, "C6": {"Vzz_1e21_V_per_m2": 2.11, "asymmetry": 0.65}, "C7": {"Vzz_1e21_V_per_m2": 1.42, "asymmetry": 0.74}, "C8": {"Vzz_1e21_V_per_m2": 2.86, "asymmetry": 0.08}, "C9": {"Vzz_1e21_V_per_m2": -2.33, "asymmetry": 0.21}, "C10": {"Vzz_1e21_V_per_m2": 3.31, "asymmetry": 0.15}, "C11": {"Vzz_1e21_V_per_m2": -3.52, "asymmetry": 0.8}, "C12": {"Vzz_1e21_V_per_m2": -2.2, "asymmetry": 0.1}, "H1": {"Vzz_1e21_V_per_m2": 2.91, "asymmetry": 0.06, "isotope": "2H", "quadrupole_coupling_size_MHz": 0.201, "highest_NQR_line_MHz": 0.154}, "H2": {"Vzz_1e21_V_per_m2": 2.92, "asymmetry": 0.08, "isotope": "2H", "quadrupole_coupling_size_MHz": 0.202, "highest_NQR_line_MHz": 0.156}, "H3": {"Vzz_1e21_V_per_m2": 2.87, "asymmetry": 0.06, "isotope": "2H", "quadrupole_coupling_size_MHz": 0.199, "highest_NQR_line_MHz": 0.152}, "H4": {"Vzz_1e21_V_per_m2": 2.84, "asymmetry": 0.05, "isotope": "2H", "quadrupole_coupling_size_MHz": 0.196, "highest_NQR_line_MHz": 0.15}, "H5": {"Vzz_1e21_V_per_m2": 2.62, "asymmetry": 0.04, "isotope": "2H", "quadrupole_coupling_size_MHz": 0.181, "highest_NQR_line_MHz": 0.137}, "H6": {"Vzz_1e21_V_per_m2": 2.91, "asymmetry": 0.06, "isotope": "2H", "quadrupole_coupling_size_MHz": 0.201, "highest_NQR_line_MHz": 0.154}, "H7": {"Vzz_1e21_V_per_m2": 2.81, "asymmetry": 0.04, "isotope": "2H", "quadrupole_coupling_size_MHz": 0.194, "highest_NQR_line_MHz": 0.148}, "H8": {"Vzz_1e21_V_per_m2": 2.95, "asymmetry": 0.08, "isotope": "2H", "quadrupole_coupling_size_MHz": 0.204, "highest_NQR_line_MHz": 0.157}, "O1": {"Vzz_1e21_V_per_m2": 14.8, "asymmetry": 0.53, "Vzz_axis": "at 37° to its shortest bond (to C)", "isotope": "17O", "quadrupole_coupling_size_MHz": 9.18, "highest_NQR_line_MHz": 2.62}, "O2": {"Vzz_1e21_V_per_m2": -14.0, "asymmetry": 0.12, "Vzz_axis": "at 89° to its shortest bond (to C)", "isotope": "17O", "quadrupole_coupling_size_MHz": 8.67, "highest_NQR_line_MHz": 2.59}, "S": {"Vzz_1e21_V_per_m2": 15.7, "asymmetry": 0.41, "isotope": "33S", "quadrupole_coupling_size_MHz": 26.4, "highest_NQR_line_MHz": 13.6}}}, "structure": {"cell": {"a": 6.054, "b": 7.053, "c": 11.191, "beta": 91.05}, "sites": [["C", "2a", 0.0499, 0, 0.2009], ["C", "2a", 0.0764, 0.1322, 0.4752], ["C", "2a", 0.1272, 0.6877, 0.1337], ["C", "2a", 0.0833, 0.1971, 0.2476], ["C", "2a", 0.0873, 0.1726, 0.9145], ["C", "2a", 0.162, 0.4851, 0.8471], ["C", "2a", 0.1703, 0.2164, 0.3724], ["C", "2a", 0.1982, 0.8515, 0.1921], ["C", "2a", 0.1975, 0.1682, 0.5768], ["C", "2a", 0.2351, 0.3224, 0.906], ["C", "2a", 0.2738, 0.6672, 0.8302], ["C", "2a", 0.3609, 0.3144, 0.3987], ["H", "2a", 0.0745, 0.5499, 0.5262], ["H", "2a", 0.1652, 0.1219, 0.6668], ["H", "2a", 0.1387, 0.0429, 0.9588], ["H", "2a", 0.2415, 0.5704, 0.1241], ["H", "2a", 0.1926, 0.2734, 0.1877], ["H", "2a", 0.3647, 0.8638, 0.228], ["H", "2a", 0.3989, 0.314, 0.9464], ["H", "2a", 0.4671, 0.3876, 0.3376], ["O", "2a", 0.1357, 0.7838, 0.7676], ["O", "2a", 0.455, 0.7191, 0.8641], ["S", "2a", 0.4259, 0.3036, 0.5475]], "relaxed_in": "r²SCAN+rVV10", "starting_structure": "a measured one from the Crystallography Open Database"}, "ground_state": {"method": "r²SCAN+rVV10", "program": "dft", "energy_above_hull_meV_per_atom": 215, "magnetic_order": "none"}, "notes_on_the_results": {"notes": ["By Löwdin's projections, O1's p orbital along the axis of Vzz holds 1.27 electrons, and the two across it 1.70 each on average; O2's p orbital along the axis of Vzz holds 1.81 electrons, and the two across it 1.48 each on average. These counts move charge from anions to cations, so they compare only between sites with like neighbours, and to about 0.03 electron. In our tests such counts followed large changes of a gradient, but not always those of about 10%.", "Where the asymmetry is near 1, Vzz's sign and axis say little.", "The remaining notes are on the crystal's structure and ground state.", "Its volume ends 6% smaller than in the measured structure from which it began. The calculation leaves out thermal and zero-point expansion."]}, "run_times": {"this_property": ["r²SCAN+rVV10 single point with electric field gradients (46 atoms, 80 k-points): 18 s on 16 vCPUs (AMD EPYC).", "r²SCAN+rVV10 single point (46 atoms, 80 k-points): 24 s on 16 vCPUs (AMD EPYC).", "Together these used 11 vCPU-minutes."]}}